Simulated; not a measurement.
{"material": "amorphous Hf₀.₈Si₀.₂O₂ on monolayer WSe₂", "family": "amorphous insulators on monolayer channels", "design": {"channel": "WSe2", "host": "Hf", "guest": "Si", "share": 0.2, "nitrogen": 0}, "what": "one cell of amorphous Hf₀.₈Si₀.₂O₂", "formula": "Hf28O70Si7", "method": "Quenched from the melt with the learned potential PET-MAD, which also gave the vibrations, and relaxed with its cell in r²SCAN (our DFT code). The gap with vibrations is from one snapshot, so its difference from the gap at rest is noisy. A gap is at Γ. It passes over one filled level for every 20 anions, and up to as many empty ones that are spread over fewer than ten atoms. The optical permittivity is from r²SCAN in VASP.", "check_against_measurements": {"summary": "This method failed its check, against 20 barriers for holes by photoemission on MoS₂ and WS₂ of one or more layers. A change of insulator was 1.31 eV off (root mean square), where 0.5 was allowed and predicting no change gives 1.28. The values were 1.0 eV off, and the worst, one each of TiO₂ and ZnO, 2.5 eV. Three changes of channel on silica were 0.95 eV off, against 0.57. Six conduction edges by internal photoemission were from 0.4 eV too low to 1.4 eV too high. These figures are from before hydrogen was tethered to the anions in the melt. The channel's gap, which the barrier for electrons subtracts, is unchecked, as are the density, the permittivity and the bonds.", "properties": {}}, "caveats": ["By our own rule, a cell is partly crystallised if its cations' strongest Bragg peak is over half a perfect crystal's. Glassy ones have 0.15 to 0.4 of it, and some lie between.", "The hybrid's gaps of these glasses can miss those of real films by about 2 eV either way. Silica's is 9.9 eV against a measured 8.9 (Afanas'ev and Stesmans, 2000)."], "quench_ps": 13.8, "partly_crystallised": false, "density_g_cm3": 7.888, "optical_permittivity_zz": 3.809, "gap_ev": {"r2scan": 4.532, "hse06": 5.609, "dielectric_dependent_pbe0": 6.488, "dielectric_dependent_pbe0_with_vibrations": 6.278}, "cations": {"Hf": {"anions_around": 6.536, "median_bond_angstrom": 2.117}, "Si": {"anions_around": 4.143, "median_bond_angstrom": 1.632}}, "largest_force_left_ev_angstrom": 0.047, "structure_from_learned_potential": {"lattice_angstrom": [[11.072, 0.0, 0.0], [0.0, 11.072, 0.0], [0.0, 0.0, 11.072]], "sites_fractional": [["O", 0.5026, 0.9572, 0.4632], ["Hf", 0.0994, 0.0844, 0.4327], ["Hf", 0.2607, 0.2903, 0.2811], ["O", 0.337, 0.6621, 0.3845], ["Hf", 0.5299, 0.3135, 0.4467], ["Hf", 0.5793, 0.8365, 0.583], ["O", 0.5855, 0.2743, 0.0799], ["O", 0.116, 0.3112, 0.6718], ["O", 0.7674, 0.1336, 0.9866], ["O", 0.1066, 0.0506, 0.6207], ["O", 0.1428, 0.2701, 0.439], ["O", 0.314, 0.0333, 0.7262], ["O", 0.7825, 0.8131, 0.0653], ["Si", 0.9627, 0.3204, 0.1285], ["O", 0.4949, 0.2465, 0.6205], ["Si", 0.108, 0.7002, 0.7456], ["Hf", 0.9987, 0.6438, 0.5147], ["Hf", 0.1753, 0.1737, 0.7668], ["Hf", 0.1662, 0.0796, 0.0925], ["Hf", 0.2427, 0.8941, 0.6288], ["O", 0.5566, 0.6728, 0.4924], ["O", 0.1087, 0.9004, 0.1414], ["O", 0.956, 0.8455, 0.5557], ["O", 0.7135, 0.833, 0.4661], ["O", 0.1883, 0.7085, 0.6172], ["Hf", 0.4709, 0.4058, 0.7096], ["Hf", 0.3884, 0.6265, 0.5481], ["O", 0.635, 0.6511, 0.9738], ["O", 0.5285, 0.0299, 0.1892], ["Si", 0.7027, 0.1174, 0.6411], ["O", 0.6939, 0.2056, 0.5209], ["O", 0.3453, 0.261, 0.7923], ["O", 0.7963, 0.0092, 0.2432], ["O", 0.9224, 0.1266, 0.4225], ["O", 0.9774, 0.0441, 0.0512], ["Hf", 0.9198, 0.8793, 0.1614], ["O", 0.6381, 0.2331, 0.3005], ["Hf", 0.8118, 0.613, 0.0604], ["Hf", 0.7715, 0.5804, 0.7282], ["O", 0.1126, 0.4994, 0.5175], ["O", 0.8532, 0.789, 0.3126], ["O", 0.9341, 0.2751, 0.9893], ["O", 0.5961, 0.0134, 0.6664], ["Hf", 0.4078, 0.2892, 0.9808], ["Hf", 0.4717, 0.1187, 0.761], ["O", 0.9308, 0.3524, 0.5169], ["O", 0.7378, 0.4411, 0.05], ["O", 0.4006, 0.7983, 0.6327], ["O", 0.297, 0.4391, 0.9433], ["Hf", 0.9514, 0.9547, 0.7103], ["O", 0.6748, 0.7553, 0.722], ["O", 0.2422, 0.9414, 0.454], ["O", 0.3222, 0.226, 0.1277], ["O", 0.0854, 0.256, 0.1782], ["O", 0.0948, 0.7082, 0.3751], ["Hf", 0.7101, 0.8144, 0.8936], ["O", 0.4055, 0.6463, 0.9093], ["Hf", 0.6809, 0.1252, 0.161], ["Hf", 0.6234, 0.4168, 0.1997], ["O", 0.294, 0.979, 0.0187], ["O", 0.9669, 0.6959, 0.1272], ["O", 0.6958, 0.5948, 0.2194], ["Hf", 0.4081, 0.0264, 0.3426], ["O", 0.9171, 0.5659, 0.358], ["O", 0.4349, 0.4499, 0.5262], ["O", 0.17, 0.1759, 0.9404], ["O", 0.8472, 0.2816, 0.2169], ["O", 0.5545, 0.8918, 0.935], ["O", 0.8164, 0.6115, 0.5521], ["O", 0.0258, 0.9425, 0.3408], ["Hf", 0.3539, 0.5803, 0.2302], ["Si", 0.5011, 0.6325, 0.0186], ["Hf", 0.741, 0.654, 0.3894], ["O", 0.8171, 0.0308, 0.6072], ["O", 0.21, 0.4638, 0.252], ["O", 0.2116, 0.6796, 0.178], ["O", 0.3365, 0.5327, 0.7209], ["O", 0.3924, 0.205, 0.3905], ["O", 0.4475, 0.409, 0.2911], ["O", 0.215, 0.0948, 0.2845], ["O", 0.6831, 0.4279, 0.3901], ["O", 0.3538, 0.8882, 0.2429], ["O", 0.6862, 0.1911, 0.765], ["Hf", 0.8164, 0.2817, 0.4033], ["Hf", 0.8542, 0.9394, 0.4243], ["Hf", 0.4432, 0.9123, 0.0719], ["Si", 0.9147, 0.1307, 0.952], ["O", 0.8441, 0.9196, 0.8408], ["O", 0.8021, 0.4203, 0.8031], ["O", 0.1728, 0.6345, 0.8574], ["O", 0.9751, 0.1151, 0.8164], ["O", 0.1052, 0.8496, 0.7647], ["O", 0.8329, 0.6577, 0.8868], ["Hf", 0.1875, 0.8348, 0.2869], ["Hf", 0.057, 0.5828, 0.2365], ["O", 0.5439, 0.3678, 0.8737], ["O", 0.9841, 0.6385, 0.705], ["Hf", 0.7149, 0.3164, 0.9124], ["O", 0.4828, 0.5062, 0.0954], ["Si", 0.2977, 0.5582, 0.8628], ["Si", 0.0753, 0.3617, 0.5412], ["O", 0.9671, 0.4668, 0.1224], ["O", 0.4756, 0.1263, 0.9338], ["O", 0.4537, 0.7258, 0.1223], ["O", 0.6064, 0.5145, 0.6909]]}, "structure_after_r2scan": {"lattice_angstrom": [[10.638, -0.061, 0.172], [-0.061, 10.813, 0.325], [0.172, 0.325, 11.568]], "sites_fractional": [["O", 0.5291, 0.9875, 0.4696], ["Hf", 0.1046, 0.0809, 0.4461], ["Hf", 0.2688, 0.2968, 0.282], ["O", 0.33, 0.6705, 0.3886], ["Hf", 0.5358, 0.3166, 0.4464], ["Hf", 0.6038, 0.8482, 0.5687], ["O", 0.5846, 0.2774, 0.0853], ["O", 0.1579, 0.2956, 0.6788], ["O", 0.7722, 0.1468, 0.9827], ["O", 0.1128, 0.0532, 0.6246], ["O", 0.166, 0.2661, 0.4472], ["O", 0.3116, 0.004, 0.7569], ["O", 0.7653, 0.8144, 0.0427], ["Si", 0.9722, 0.3262, 0.121], ["O", 0.5159, 0.2219, 0.6065], ["Si", 0.0934, 0.6892, 0.7186], ["Hf", 0.9944, 0.5613, 0.493], ["Hf", 0.1883, 0.1525, 0.7857], ["Hf", 0.163, 0.0805, 0.1178], ["Hf", 0.2503, 0.891, 0.6343], ["O", 0.5566, 0.6648, 0.491], ["O", 0.0825, 0.9178, 0.2047], ["O", 0.8176, 0.9188, 0.5704], ["O", 0.689, 0.8311, 0.4117], ["O", 0.2027, 0.7058, 0.6126], ["Hf", 0.485, 0.3751, 0.7102], ["Hf", 0.3787, 0.6172, 0.5523], ["O", 0.6216, 0.649, 0.9573], ["O", 0.5413, 0.0297, 0.1978], ["Si", 0.6716, 0.1646, 0.6444], ["O", 0.7106, 0.244, 0.5143], ["O", 0.37, 0.228, 0.8002], ["O", 0.8076, 0.0075, 0.2313], ["O", 0.9263, 0.1312, 0.4101], ["O", 0.9838, 0.0368, 0.0453], ["Hf", 0.9057, 0.8731, 0.1399], ["O", 0.6451, 0.2422, 0.3013], ["Hf", 0.8104, 0.6171, 0.0374], ["Hf", 0.7791, 0.5785, 0.7164], ["O", 0.1706, 0.4898, 0.5293], ["O", 0.8671, 0.7756, 0.2971], ["O", 0.963, 0.2763, 0.9922], ["O", 0.6107, 0.0154, 0.6782], ["Hf", 0.3791, 0.2786, 0.9779], ["Hf", 0.4854, 0.0631, 0.8096], ["O", 0.9668, 0.3646, 0.5316], ["O", 0.7352, 0.4455, 0.0466], ["O", 0.4175, 0.8006, 0.6231], ["O", 0.2676, 0.4252, 0.935], ["Hf", 0.9203, 0.9954, 0.695], ["O", 0.6737, 0.7427, 0.7127], ["O", 0.2666, 0.9451, 0.4648], ["O", 0.3282, 0.2205, 0.1411], ["O", 0.091, 0.2614, 0.1838], ["O", 0.0755, 0.6742, 0.3753], ["Hf", 0.6997, 0.8141, 0.871], ["O", 0.3753, 0.6464, 0.9162], ["Hf", 0.69, 0.143, 0.1665], ["Hf", 0.6163, 0.4244, 0.1943], ["O", 0.2746, 0.9613, 0.0458], ["O", 0.9675, 0.7021, 0.1015], ["O", 0.6937, 0.6023, 0.2044], ["Hf", 0.4202, 0.0267, 0.3482], ["O", 0.9333, 0.4839, 0.3408], ["O", 0.4331, 0.4373, 0.5379], ["O", 0.2026, 0.1752, 0.9564], ["O", 0.8495, 0.2826, 0.2064], ["O", 0.532, 0.9002, 0.9073], ["O", 0.812, 0.6061, 0.5224], ["O", 0.0363, 0.9076, 0.429], ["Hf", 0.3549, 0.5996, 0.2353], ["Si", 0.4829, 0.6348, 0.0104], ["Hf", 0.7135, 0.6483, 0.3787], ["O", 0.8209, 0.1416, 0.6702], ["O", 0.2093, 0.4733, 0.2406], ["O", 0.2072, 0.7015, 0.1896], ["O", 0.3556, 0.5236, 0.728], ["O", 0.4012, 0.2057, 0.3848], ["O", 0.4411, 0.4229, 0.2982], ["O", 0.2126, 0.0954, 0.2978], ["O", 0.6817, 0.4438, 0.3756], ["O", 0.355, 0.8903, 0.2527], ["O", 0.6271, 0.2168, 0.7782], ["Hf", 0.8399, 0.3093, 0.3908], ["Hf", 0.8508, 0.9321, 0.396], ["Hf", 0.4443, 0.9304, 0.0777], ["Si", 0.9257, 0.1385, 0.9532], ["O", 0.8316, 0.9353, 0.8335], ["O", 0.8067, 0.426, 0.8184], ["O", 0.1539, 0.6187, 0.8291], ["O", 0.9979, 0.1179, 0.8295], ["O", 0.0734, 0.8378, 0.7283], ["O", 0.8353, 0.6658, 0.8682], ["Hf", 0.1872, 0.8262, 0.3251], ["Hf", 0.0529, 0.587, 0.2189], ["O", 0.5195, 0.3889, 0.8885], ["O", 0.9776, 0.6131, 0.6686], ["Hf", 0.694, 0.3258, 0.9187], ["O", 0.4661, 0.5108, 0.0986], ["Si", 0.2862, 0.5484, 0.8535], ["Si", 0.1201, 0.3495, 0.5543], ["O", 0.9749, 0.475, 0.1032], ["O", 0.4737, 0.1064, 0.9741], ["O", 0.452, 0.7361, 0.1077], ["O", 0.63, 0.48, 0.6745]]}, "run_times": ["r²SCAN and HSE06 on the channel in our DFT code, 2 runs (3 to 12 atoms): 24 to 45 s each on 16 vCPUs (AMD EPYC, Intel Xeon).", "melt, quench and vibrations of the glass with PET-MAD, 6 runs (105 atoms): 2,193 to 2,435 s each on 4 vCPUs (AMD EPYC).", "r²SCAN relaxation of the glass in our DFT code, 6 runs (105 atoms): 224 to 977 s each on 16 vCPUs (AMD EPYC, Intel Xeon).", "levels of the glass in our DFT code, once with HSE06 and twice with dielectric-dependent PBE0, 6 runs (105 atoms): 405 to 776 s each on 16 vCPUs (AMD EPYC, Intel Xeon).", "melt and quench of the film with PET-MAD, 16 runs (132 atoms): 1,550 to 3,351 s each on 4 vCPUs (AMD EPYC).", "relaxation of the sheet on the film with PET-MAD and D3, 16 runs (168 atoms): 387 to 884 s each on 4 vCPUs (AMD EPYC).", "r²SCAN+rVV10 relaxation of the stack in our DFT code, 15 runs (168 atoms): 100 to 203 s each on 16 vCPUs (AMD EPYC, Intel Xeon).", "r²SCAN+rVV10 relaxation of the stack in our DFT code, with no result as it stopped with an error, 2 runs: 233 to 265 s each on 16 vCPUs (AMD EPYC, Intel Xeon)."]}